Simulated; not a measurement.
{"subject": "Diffusion of Nb along the Σ3 (111)[1-10] symmetric tilt boundary of Cu (fcc)", "series": ["Solutes and the host's own atoms diffusing along the Σ3 (111)[1-10] symmetric tilt boundary of Cu (fcc), in which the moving element changes", "Diffusion of Nb along grain boundaries of Cu (fcc), in which the boundary changes", "Diffusion of Nb along the Σ3 (111)[1-10] symmetric tilt boundary of metals, in which the host changes"], "method": "Plane-wave PAW r²SCAN, at a cutoff of 450 eV, with no spin–orbit coupling, zero-point energy, tunnelling or entropy. The periodic cell has 144 sites and one defect, 8.8 Å from its images. Its size is fixed, as are the atoms at its second boundary, 12.4 Å away. The perfect crystal's cell has 108 sites, and meshes that are about as dense. A learned potential proposed the defect's forms and the hops between them, some of several atoms at once, within about 4.5 Å of the boundary. An optimiser of ours then relaxed on r²SCAN's forces the forms that might be lowest, and the forms and saddles of the lowest routes, aiming at 0.03 eV/Å, on 6 k-points and with a Gaussian smearing of 0.25 eV. Hops in which atoms pass from site to site in a ring round the cell were left out. Each relaxed hop was traced from end to end, in steps that move no atom by more than about 1 Å, so a short one may have no points but its ends and its top. No frequencies were calculated. Each energy is a single point on 35 k-points, with a search for lower electronic states, extrapolated from a smearing of 0.15 eV. There the program solves a few k-points and interpolates to the rest, and the search's trials take a coarser mesh. The other methods are such single points on r²SCAN's deciding structures, on 35 k-points, scaled to their own volume of Cu: PBEsol (360 eV, lengths × 0.9964) and RPBE (360 eV, lengths × 1.0269). Lengths, charges and moments are r²SCAN's. A route is a chain of hops that carries Nb on without end, at least partly along the named direction, and its migration barrier is its highest point over that defect's lowest form. A guest and its vacancy or extra atom travel together, within about half the cell's width, so routes on which they part are left out. Each activation energy counts from the lowest state in its own cell, so where the boundary binds the mover it can have a higher one than the crystal and still carry more. An activation energy adds the cost of forming that defect from the lowest state of Nb in the same cell, with the host's atoms taken from or given to the perfect crystal.", "known_errors": "In random cases without a gap, a second search, twice as hard and on another potential, changed the easiest direction's value by 0.03 eV on average (2% of the mean value), and by over 0.1 eV in 4 of 32, and the other direction's by 0.02 eV on average (1% of the mean value), and by over 0.1 eV in 3 of 32. In tests, mostly of metals' grain boundaries, a new search in a cell of about twice the area changed the easiest direction's value by 0.15 eV on average (8% of the mean value), and by over 0.1 eV in 7 of 12, and the other direction's by 0.13 eV on average (6% of the mean value), and by over 0.1 eV in 3 of 11. One ordered boundary or interface at 0 K isn't a real one, which is more disordered and has many routes.", "lab_check": "This sort missed its lab check, of activation energies in metals. Differences between guests in one metal were off by 0.41 eV, or 148% of their measured size. Differences between metals' self-diffusion were off by 0.50 eV, or 54% of their measured size. Most guests' measurements are of the triple product, which includes segregation, and were compared with the route's top over the guest in the perfect crystal. The median of three of our higher-energy boundaries stood for a polycrystal. Each was taken in its easiest direction, though a real polycrystal needs the harder ones too.", "clean_boundary": {"method": "r²SCAN", "crystal": "fcc", "sigma": 3, "disorientation_deg": 60.0, "energy_J_m2": 0.024, "excess_volume_A": -0.0, "work_of_separation_J_m2": 3.15, "roomiest_hole_radius_A": 1.79, "roomiest_hole_radius_in_the_bulk_A": 1.79, "repeat_in_coincidence_cells": 1, "found_by": "A search of 3,379 trials on interatomic potentials, ranked by the learned PET-MAD, varied the grains' slide, the boundary's number of atoms and its repeat, at the crystal's composition. r²SCAN relaxed the lowest candidates, and this is the lowest of those that ended soundly, or the simplest that ties with it."}, "in_the_perfect_crystal": [{"defect": "Nb on a site", "searched": {"PET-MAD": {"starts": 5, "forms": 1}, "r²SCAN": {"forms": 1}}, "forms": [{"form": "A", "Nb": {"neighbours_A": {"Cu": [2.59, 2.6, 2.6, 2.6, 2.6, 2.6, 2.6, 2.6, 2.6, 2.6, 2.6, 2.6]}, "next_atom_beyond_those_A": 3.57, "Voronoi_volume_A3": 12.4, "from_the_nearest_Cu_site_A": 0.0, "Bader_charge_e": 1.1, "moment_muB": 0.0}, "over_the_lowest_form_eV": {"r²SCAN": 0.0}}], "lowest_form_over_the_lowest_state_of_Nb_here_eV": {"r²SCAN": 0.0, "PBEsol": 0.0, "RPBE": 0.0}}, {"defect": "Nb in place of Cu, with one Cu vacancy", "searched": {"PET-MAD": {"starts": 20, "forms": 6, "paths": 27}, "r²SCAN": {"forms": 9, "paths": 2, "further_tops_looked_at": 2}}, "forms": [{"form": "A", "Nb": {"neighbours_A": {"Cu": [2.55, 2.55, 2.55, 2.55, 2.59, 2.59, 2.65, 2.65, 2.65, 2.65, 2.7]}, "next_atom_beyond_those_A": 3.37, "Voronoi_volume_A3": 13.7, "from_the_nearest_Cu_site_A": 0.19, "Bader_charge_e": 1.12, "moment_muB": 0.0}, "emptiest_Cu_site_before_it_was_emptied": {"neighbours_A": {"Cu": [2.53, 2.53, 2.53, 2.53, 2.53, 2.53, 2.53, 2.53, 2.53, 2.53, 2.53, 2.53]}, "next_atom_beyond_those_A": 3.58, "Voronoi_volume_A3": 11.4}, "nearest_atom_to_that_site_now_A": 2.34, "Nb_to_that_A": 2.34, "over_the_lowest_form_eV": {"r²SCAN": 0.0}}, {"form": "B", "Nb": {"neighbours_A": {"Cu": [2.59, 2.59, 2.59, 2.59, 2.6, 2.6, 2.6, 2.6, 2.6, 2.6, 2.61, 2.61]}, "next_atom_beyond_those_A": 3.55, "Voronoi_volume_A3": 12.4, "from_the_nearest_Cu_site_A": 0.02, "Bader_charge_e": 1.1, "moment_muB": 0.0}, "emptiest_Cu_site_before_it_was_emptied": {"neighbours_A": {"Cu": [2.53, 2.53, 2.53, 2.53, 2.53, 2.53, 2.53, 2.53, 2.53, 2.53, 2.53, 2.53]}, "next_atom_beyond_those_A": 3.58, "Voronoi_volume_A3": 11.4}, "nearest_atom_to_that_site_now_A": 2.45, "Nb_to_that_A": 4.36, "over_the_lowest_form_eV": {"r²SCAN": 0.03}}, {"form": "C", "Nb": {"neighbours_A": {"Cu": [2.59, 2.59, 2.6, 2.6, 2.6, 2.6, 2.6, 2.6, 2.6, 2.6, 2.6, 2.61]}, "next_atom_beyond_those_A": 3.56, "Voronoi_volume_A3": 12.4, "from_the_nearest_Cu_site_A": 0.01, "Bader_charge_e": 1.1, "moment_muB": 0.0}, "emptiest_Cu_site_before_it_was_emptied": {"neighbours_A": {"Cu": [2.53, 2.53, 2.53, 2.53, 2.53, 2.53, 2.53, 2.53, 2.53, 2.53, 2.53, 2.53]}, "next_atom_beyond_those_A": 3.58, "Voronoi_volume_A3": 11.4}, "nearest_atom_to_that_site_now_A": 2.48, "Nb_to_that_A": 6.68, "over_the_lowest_form_eV": {"r²SCAN": 0.04}}, {"form": "D", "Nb": {"neighbours_A": {"Cu": [2.59, 2.59, 2.59, 2.59, 2.6, 2.6, 2.6, 2.6, 2.6, 2.6, 2.62, 2.63]}, "next_atom_beyond_those_A": 3.55, "Voronoi_volume_A3": 12.4, "from_the_nearest_Cu_site_A": 0.03, "Bader_charge_e": 1.1, "moment_muB": 0.0}, "emptiest_Cu_site_before_it_was_emptied": {"neighbours_A": {"Cu": [2.53, 2.53, 2.53, 2.53, 2.53, 2.53, 2.53, 2.53, 2.53, 2.53, 2.53, 2.53]}, "next_atom_beyond_those_A": 3.58, "Voronoi_volume_A3": 11.4}, "nearest_atom_to_that_site_now_A": 2.4, "Nb_to_that_A": 5.03, "over_the_lowest_form_eV": {"r²SCAN": 0.06}}], "lowest_form_over_the_lowest_state_of_Nb_here_eV": {"r²SCAN": 1.08, "PBEsol": 1.19, "RPBE": 0.96}, "main_hops": [{"hop": 1, "between_forms": ["A", "A"], "atoms_that_move_A": [["Nb", 2.15]], "Nb_at_the_top": {"neighbours_A": {"Cu": [2.45, 2.45, 2.45, 2.45, 2.76, 2.77, 2.77, 2.77]}, "next_atom_beyond_those_A": 3.27, "Voronoi_volume_A3": 15.2, "Bader_charge_e": 1.15, "moment_muB": 0.0}, "top_over_its_two_ends_eV": {"r²SCAN": [0.59, 0.59]}, "top_over_the_lowest_form_eV": {"r²SCAN": 0.59}}, {"hop": 2, "between_forms": ["A", "B"], "atoms_that_move_A": [["Cu", 2.43]], "Cu_at_the_top": {"neighbours_A": {"Cu": [2.34, 2.34, 2.34, 2.34]}, "next_atom_beyond_those_A": 2.68, "Voronoi_volume_A3": 14.4, "Bader_charge_e": 0.05, "moment_muB": 0.0}, "top_over_its_two_ends_eV": {"r²SCAN": [0.7, 0.68]}, "top_over_the_lowest_form_eV": {"r²SCAN": 0.7}}], "lowest_route_in_any_direction": {"hops_in_a_repeat": 7, "repeat_A": 2.53, "highest_hop": 2, "migration_barrier_eV": {"r²SCAN": 0.7, "PBEsol": 0.71, "RPBE": 0.63}}}, {"defect": "Nb as an interstitial, or on a site beside an interstitial Cu atom", "not_calculated": "The learned potential put this defect's forms, and any routes that it found, over 1 eV above another's."}], "at_the_boundary": [{"defect": "Nb on a site", "searched": {"PET-MAD": {"starts": 15, "forms": 3}, "r²SCAN": {"forms": 3}}, "forms": [{"form": "A", "Nb": {"height_A": 4.12, "neighbours_A": {"Cu": [2.58, 2.58, 2.59, 2.59, 2.59, 2.59, 2.6, 2.6, 2.6, 2.6, 2.6, 2.6]}, "next_atom_beyond_those_A": 3.56, "Voronoi_volume_A3": 12.3, "from_the_nearest_Cu_site_A": 0.01, "Bader_charge_e": 1.11, "moment_muB": -0.0}, "over_the_lowest_form_eV": {"r²SCAN": 0.0}}, {"form": "B", "Nb": {"height_A": 0.0, "neighbours_A": {"Cu": [2.58, 2.58, 2.59, 2.59, 2.59, 2.59, 2.61, 2.61, 2.61, 2.61, 2.61, 2.61]}, "next_atom_beyond_those_A": 3.55, "Voronoi_volume_A3": 12.4, "from_the_nearest_Cu_site_A": 0.02, "Bader_charge_e": 1.12, "moment_muB": -0.0}, "over_the_lowest_form_eV": {"r²SCAN": 0.06}}], "lowest_form_over_the_lowest_state_of_Nb_here_eV": {"r²SCAN": 0.0, "PBEsol": 0.0, "RPBE": 0.0}}, {"defect": "Nb in place of Cu, with one Cu vacancy", "searched": {"PET-MAD": {"starts": 59, "forms": 28, "paths": 109}, "r²SCAN": {"forms": 19, "paths": 3, "further_tops_looked_at": 14}}, "forms": [{"form": "A", "Nb": {"height_A": 2.06, "neighbours_A": {"Cu": [2.54, 2.54, 2.55, 2.55, 2.59, 2.6, 2.66, 2.66, 2.66, 2.66, 2.69]}, "next_atom_beyond_those_A": 3.37, "Voronoi_volume_A3": 13.7, "from_the_nearest_Cu_site_A": 0.18, "Bader_charge_e": 1.13, "moment_muB": -0.0}, "emptiest_Cu_site_before_it_was_emptied": {"height_A": 2.07, "neighbours_A": {"Cu": [2.53, 2.53, 2.53, 2.53, 2.53, 2.53, 2.53, 2.53, 2.53, 2.53, 2.53, 2.53]}, "next_atom_beyond_those_A": 3.57, "Voronoi_volume_A3": 11.4}, "nearest_atom_to_that_site_now_A": 2.35, "Nb_to_that_A": 2.35, "over_the_lowest_form_eV": {"r²SCAN": 0.0}}, {"form": "B", "Nb": {"height_A": 2.06, "neighbours_A": {"Cu": [2.59, 2.59, 2.59, 2.6, 2.6, 2.6, 2.6, 2.6, 2.6, 2.6, 2.6, 2.61]}, "next_atom_beyond_those_A": 3.56, "Voronoi_volume_A3": 12.4, "from_the_nearest_Cu_site_A": 0.01, "Bader_charge_e": 1.12, "moment_muB": -0.0}, "emptiest_Cu_site_before_it_was_emptied": {"height_A": 2.07, "neighbours_A": {"Cu": [2.53, 2.53, 2.53, 2.53, 2.53, 2.53, 2.53, 2.53, 2.53, 2.53, 2.53, 2.53]}, "next_atom_beyond_those_A": 3.57, "Voronoi_volume_A3": 11.4}, "nearest_atom_to_that_site_now_A": 2.46, "Nb_to_that_A": 4.37, "over_the_lowest_form_eV": {"r²SCAN": 0.03}}, {"form": "C", "Nb": {"height_A": 2.06, "neighbours_A": {"Cu": [2.59, 2.59, 2.59, 2.59, 2.6, 2.6, 2.6, 2.6, 2.6, 2.63, 2.63, 2.63]}, "next_atom_beyond_those_A": 3.56, "Voronoi_volume_A3": 12.5, "from_the_nearest_Cu_site_A": 0.01, "Bader_charge_e": 1.12, "moment_muB": -0.0}, "emptiest_Cu_site_before_it_was_emptied": {"height_A": 2.07, "neighbours_A": {"Cu": [2.53, 2.53, 2.53, 2.53, 2.53, 2.53, 2.53, 2.53, 2.53, 2.53, 2.53, 2.53]}, "next_atom_beyond_those_A": 3.57, "Voronoi_volume_A3": 11.4}, "nearest_atom_to_that_site_now_A": 2.42, "Nb_to_that_A": 5.05, "over_the_lowest_form_eV": {"r²SCAN": 0.05}}, {"form": "D", "Nb": {"height_A": 0.17, "neighbours_A": {"Cu": [2.54, 2.54, 2.56, 2.56, 2.59, 2.59, 2.64, 2.64, 2.66, 2.69, 2.69]}, "next_atom_beyond_those_A": 3.33, "Voronoi_volume_A3": 13.7, "from_the_nearest_Cu_site_A": 0.21, "Bader_charge_e": 1.13, "moment_muB": 0.0}, "emptiest_Cu_site_before_it_was_emptied": {"height_A": 2.07, "neighbours_A": {"Cu": [2.53, 2.53, 2.53, 2.53, 2.53, 2.53, 2.53, 2.53, 2.53, 2.53, 2.53, 2.53]}, "next_atom_beyond_those_A": 3.57, "Voronoi_volume_A3": 11.4}, "nearest_atom_to_that_site_now_A": 2.32, "Nb_to_that_A": 2.32, "over_the_lowest_form_eV": {"r²SCAN": 0.08}}], "lowest_form_over_the_lowest_state_of_Nb_here_eV": {"r²SCAN": 1.03, "PBEsol": 1.14, "RPBE": 0.92}, "main_hops": [{"hop": 1, "between_forms": ["A", "A"], "atoms_that_move_A": [["Nb", 2.17]], "Nb_at_the_top": {"height_A": 2.06, "neighbours_A": {"Cu": [2.43, 2.44, 2.45, 2.45, 2.76, 2.76, 2.76, 2.76]}, "next_atom_beyond_those_A": 3.28, "Voronoi_volume_A3": 15.2, "Bader_charge_e": 1.15, "moment_muB": 0.0}, "top_over_its_two_ends_eV": {"r²SCAN": [0.63, 0.63]}, "top_over_the_lowest_form_eV": {"r²SCAN": 0.63}}, {"hop": 2, "between_forms": ["B", "A"], "atoms_that_move_A": [["Cu", 2.44]], "Cu_at_the_top": {"height_A": 2.09, "neighbours_A": {"Cu": [2.32, 2.33, 2.35, 2.35]}, "next_atom_beyond_those_A": 2.66, "Voronoi_volume_A3": 14.3, "Bader_charge_e": 0.04, "moment_muB": -0.0}, "top_over_its_two_ends_eV": {"r²SCAN": [0.66, 0.69]}, "top_over_the_lowest_form_eV": {"r²SCAN": 0.69}}, {"hop": 3, "between_forms": ["B", "A"], "atoms_that_move_A": [["Cu", 2.43]], "Cu_at_the_top": {"height_A": 2.01, "neighbours_A": {"Cu": [2.32, 2.33, 2.34, 2.34]}, "next_atom_beyond_those_A": 2.66, "Voronoi_volume_A3": 14.3, "Bader_charge_e": 0.04, "moment_muB": 0.0}, "top_over_its_two_ends_eV": {"r²SCAN": [0.67, 0.7]}, "top_over_the_lowest_form_eV": {"r²SCAN": 0.7}}], "lowest_route_along_[1-10]": {"hops_in_a_repeat": 6, "repeat_A": {"[1-10]": 1.27, "[11-2]": 2.19}, "highest_hop": 3, "migration_barrier_eV": {"r²SCAN": 0.7, "PBEsol": 0.71, "RPBE": 0.62}}, "lowest_route_along_[11-2]": {"hops_in_a_repeat": 6, "repeat_A": {"[1-10]": 1.27, "[11-2]": 2.19}, "highest_hop": 3, "migration_barrier_eV": {"r²SCAN": 0.7, "PBEsol": 0.71, "RPBE": 0.62}}}, {"defect": "Nb as an interstitial, or on a site beside an interstitial Cu atom", "not_calculated": "The learned potential put this defect's forms, and any routes that it found, over 1 eV above another's."}], "result": {"in the perfect crystal": {"carried_in_r²SCAN_by": "Nb in place of Cu, with one Cu vacancy", "activation_energy_eV": {"r²SCAN": 1.78, "PBEsol": 1.89, "RPBE": 1.59}}, "along [1-10]": {"carried_in_r²SCAN_by": "Nb in place of Cu, with one Cu vacancy", "activation_energy_eV": {"r²SCAN": 1.73, "PBEsol": 1.85, "RPBE": 1.54}}, "along [11-2]": {"carried_in_r²SCAN_by": "Nb in place of Cu, with one Cu vacancy", "activation_energy_eV": {"r²SCAN": 1.73, "PBEsol": 1.85, "RPBE": 1.54}}, "segregation_energy_eV_negative_if_bound": {"r²SCAN": -0.01, "PBEsol": -0.01, "RPBE": -0.02}, "easiest_top_over_the_lowest_state_in_the_perfect_crystal_eV": {"r²SCAN": 1.71, "PBEsol": 1.84, "RPBE": 1.52}, "easiest_direction_less_the_perfect_crystal_eV": {"r²SCAN": -0.06, "PBEsol": -0.05, "RPBE": -0.05}, "agreement": "In r²SCAN the activation energy is lower along the boundary. In PBEsol and RPBE the difference is within 0.05 eV of zero. They span 0.01 eV, or 17% of the largest.", "with_the_segregation_energy_counted": {"about": "That difference plus the segregation energy is the change in the activation energy of the flux of Nb, while it's dilute and in equilibrium with the perfect crystal. A strongly bound one soon fills its sites, and then gains less.", "easiest_direction_less_the_perfect_crystal_eV": {"r²SCAN": -0.07, "PBEsol": -0.05, "RPBE": -0.07}, "agreement": "In r²SCAN and RPBE that flux has a lower activation energy along the boundary. In PBEsol the difference is within 0.05 eV of zero. They span 0.02 eV, or 29% of the largest."}, "log10_rates": {"about": "The common logarithm of (kT/h) exp(−E/kT), per second, with that activation energy as E. The prefactor is assumed, and entropies and correlation are left out, so it may be off by a few powers of ten.", "at_100_C": {"easiest direction": {"r²SCAN": -10.5, "PBEsol": -12.1, "RPBE": -7.9, "spread": 4.2}, "perfect crystal": {"r²SCAN": -11.2, "PBEsol": -12.6, "RPBE": -8.6, "spread": 4.0}}, "at_400_C": {"easiest direction": {"r²SCAN": 0.2, "PBEsol": -0.7, "RPBE": 1.6, "spread": 2.3}, "perfect crystal": {"r²SCAN": -0.2, "PBEsol": -1.0, "RPBE": 1.2, "spread": 2.2}}}}, "structures": {"of": "Nb in place of Cu, with one Cu vacancy, at the boundary, relaxed in r²SCAN", "cell_A": [[7.5851, -4.3793, 0.0], [7.5851, 4.3793, 0.0], [0.0, 0.0, 24.7719]], "boundary_at_z_A": 12.39, "symbols": "Cu Cu Cu Cu Cu Cu Cu Cu Cu Cu Cu Cu Cu Cu Cu Cu Cu Cu Cu Cu Cu Cu Cu Cu Cu Cu Cu Cu Cu Cu Cu Cu Cu Cu Cu Cu Cu Cu Cu Cu Cu Cu Cu Cu Cu Cu Cu Cu Cu Cu Cu Cu Cu Cu Cu Cu Cu Cu Cu Cu Cu Cu Cu Cu Cu Cu Cu Cu Cu Cu Cu Cu Cu Cu Cu Cu Cu Cu Cu Cu Cu Cu Cu Cu Cu Cu Cu Cu Cu Cu Cu Cu Cu Cu Cu Cu Cu Cu Cu Cu Cu Cu Cu Cu Cu Cu Cu Cu Cu Cu Cu Cu Cu Cu Cu Cu Cu Cu Cu Cu Cu Cu Cu Cu Cu Cu Cu Cu Cu Cu Cu Cu Cu Cu Cu Cu Cu Cu Cu Cu Cu Cu Nb", "lowest_form_A": [[1.26, 0.0, 0.0], [3.79, -0.0, 0.0], [5.06, 2.19, 0.0], [5.06, -2.19, 0.0], [6.32, -0.0, 0.0], [7.58, 2.19, 0.0], [7.58, -2.19, 0.0], [8.85, 0.0, 0.0], [10.11, 2.19, 0.0], [10.11, -2.19, 0.0], [11.38, -0.0, 0.0], [13.91, -0.0, 0.0], [1.26, 1.46, 2.06], [2.53, 0.73, 4.12], [1.26, 0.0, 6.18], [1.25, 1.47, 8.23], [1.24, -0.0, 12.42], [2.52, 0.72, 14.48], [1.26, 1.45, 16.53], [1.26, -0.01, 18.59], [2.52, 0.73, 20.65], [1.26, 1.46, 22.71], [3.79, 1.46, 2.06], [5.06, 0.74, 4.13], [3.79, 0.01, 6.18], [3.83, 1.52, 8.17], [3.82, -0.05, 12.48], [5.06, 0.73, 14.47], [3.79, 1.45, 16.52], [3.79, -0.01, 18.59], [5.05, 0.73, 20.65], [3.79, 1.46, 22.71], [5.06, 3.65, 2.06], [6.33, 2.93, 4.12], [5.08, 2.22, 6.16], [5.08, 3.67, 8.24], [6.3, 2.9, 10.31], [5.02, 2.15, 12.34], [6.31, 2.91, 14.44], [5.06, 3.64, 16.52], [5.05, 2.18, 18.58], [6.32, 2.92, 20.65], [5.05, 3.65, 22.71], [5.05, -0.73, 2.07], [6.31, -1.45, 4.13], [5.05, -2.17, 6.21], [5.03, -0.68, 8.32], [6.3, -1.43, 10.33], [5.07, -2.2, 12.4], [6.31, -1.46, 14.46], [5.05, -0.73, 16.53], [5.05, -2.19, 18.59], [6.32, -1.46, 20.65], [5.06, -0.73, 22.71], [6.32, 1.46, 2.07], [7.58, 0.74, 4.13], [6.31, 0.01, 6.21], [6.3, 1.47, 8.27], [7.51, 0.73, 10.32], [6.3, -0.0, 12.38], [7.58, 0.72, 14.45], [6.32, 1.46, 16.52], [6.32, -0.0, 18.59], [7.58, 0.73, 20.65], [6.32, 1.46, 22.71], [7.59, 3.66, 2.06], [8.85, 2.92, 4.12], [7.58, 2.2, 6.19], [7.59, 3.66, 8.26], [8.82, 2.9, 10.32], [7.55, 2.18, 12.38], [8.84, 2.91, 14.47], [7.58, 3.64, 16.52], [7.58, 2.18, 18.58], [8.85, 2.92, 20.65], [7.58, 3.65, 22.71], [7.58, -0.73, 2.07], [8.84, -1.45, 4.12], [7.57, -2.17, 6.18], [7.56, -0.72, 8.26], [8.82, -1.44, 10.33], [7.58, -2.19, 12.39], [8.83, -1.46, 14.48], [7.58, -0.73, 16.53], [7.58, -2.19, 18.59], [8.85, -1.46, 20.65], [7.58, -0.73, 22.71], [8.85, 1.46, 2.07], [10.11, 0.72, 4.12], [8.84, 0.0, 6.19], [8.83, 1.45, 8.26], [10.07, 0.73, 10.32], [8.82, 0.01, 12.39], [10.11, 0.71, 14.45], [8.85, 1.45, 16.52], [8.85, -0.01, 18.59], [10.11, 0.73, 20.65], [8.85, 1.46, 22.71], [10.11, 3.65, 2.07], [11.37, 2.92, 4.13], [10.1, 2.17, 6.17], [10.12, 3.62, 8.21], [11.4, 2.83, 10.35], [10.1, 2.19, 12.4], [11.37, 2.89, 14.5], [10.11, 3.64, 16.53], [10.11, 2.18, 18.59], [11.37, 2.92, 20.65], [10.11, 3.65, 22.71], [10.11, -0.73, 2.06], [11.38, -1.45, 4.12], [10.1, -2.18, 6.16], [10.1, -0.73, 8.25], [11.4, -1.36, 10.29], [10.11, -2.15, 12.44], [11.38, -1.46, 14.47], [10.11, -0.74, 16.53], [10.11, -2.2, 18.59], [11.37, -1.46, 20.65], [10.11, -0.73, 22.71], [11.38, 1.46, 2.07], [12.64, 0.74, 4.13], [11.37, 0.01, 6.19], [11.37, 1.45, 8.26], [12.68, 0.74, 10.32], [11.37, 0.01, 12.39], [12.64, 0.72, 14.46], [11.37, 1.44, 16.54], [11.38, -0.01, 18.59], [12.64, 0.73, 20.65], [11.38, 1.46, 22.71], [13.91, 1.46, 2.07], [15.17, 0.74, 4.13], [13.91, 0.02, 6.19], [13.9, 1.49, 8.26], [15.18, 0.73, 10.32], [13.89, -0.02, 12.38], [15.15, 0.73, 14.47], [13.9, 1.46, 16.53], [13.9, -0.0, 18.59], [15.17, 0.73, 20.65], [13.9, 1.46, 22.71], [2.71, 0.73, 10.33]], "top_of_the_easiest_route_A": [[1.26, 0.0, 0.0], [3.79, 0.0, 0.0], [5.06, 2.19, 0.0], [5.06, -2.19, 0.0], [6.32, 0.0, 0.0], [7.58, 2.19, 0.0], [7.58, -2.19, 0.0], [8.85, 0.0, 0.0], [10.11, 2.19, 0.0], [10.11, -2.19, 0.0], [11.38, 0.0, 0.0], [13.91, 0.0, 0.0], [1.26, 1.48, 2.06], [2.54, 0.76, 4.1], [1.28, 0.05, 6.13], [1.25, 1.53, 8.19], [1.15, -0.08, 12.44], [2.5, 0.68, 14.46], [1.25, 1.42, 16.53], [1.25, -0.03, 18.59], [2.52, 0.71, 20.65], [1.26, 1.45, 22.71], [3.8, 1.47, 2.06], [5.07, 0.76, 4.13], [3.8, 0.04, 6.15], [3.81, 1.5, 8.23], [5.09, 0.78, 10.34], [3.8, -0.07, 12.42], [5.04, 0.7, 14.48], [3.78, 1.43, 16.52], [3.78, -0.02, 18.59], [5.05, 0.71, 20.65], [3.79, 1.45, 22.71], [5.06, 3.66, 2.07], [6.34, 2.95, 4.13], [5.09, 2.23, 6.2], [5.1, 3.67, 8.27], [5.04, 2.15, 12.39], [6.3, 2.88, 14.48], [5.04, 3.62, 16.53], [5.04, 2.16, 18.59], [6.31, 2.9, 20.65], [5.05, 3.64, 22.71], [5.06, -0.71, 2.06], [6.32, -1.42, 4.12], [5.04, -2.14, 6.18], [5.04, -0.67, 8.26], [6.28, -1.41, 10.32], [5.04, -2.25, 12.38], [6.29, -1.51, 14.47], [5.04, -0.76, 16.53], [5.04, -2.21, 18.59], [6.31, -1.48, 20.65], [5.05, -0.74, 22.71], [6.33, 1.47, 2.07], [7.59, 0.75, 4.14], [6.33, 0.05, 6.22], [6.36, 1.55, 8.35], [7.6, 0.65, 10.39], [6.3, -0.05, 12.42], [7.57, 0.66, 14.52], [6.31, 1.43, 16.54], [6.31, -0.03, 18.6], [7.58, 0.71, 20.65], [6.32, 1.45, 22.71], [7.59, 3.66, 2.06], [8.85, 2.94, 4.12], [7.6, 2.23, 6.22], [7.62, 3.78, 8.17], [7.51, 2.98, 10.37], [7.55, 2.07, 12.52], [8.84, 2.87, 14.5], [7.57, 3.61, 16.54], [7.58, 2.16, 18.6], [8.84, 2.9, 20.65], [7.58, 3.64, 22.71], [7.59, -0.72, 2.07], [8.85, -1.43, 4.13], [7.57, -2.13, 6.17], [7.58, -0.67, 8.27], [8.86, -1.44, 10.32], [7.57, -2.22, 12.41], [8.83, -1.51, 14.48], [7.56, -0.78, 16.55], [7.57, -2.22, 18.6], [8.84, -1.48, 20.65], [7.58, -0.74, 22.71], [8.85, 1.47, 2.07], [10.12, 0.74, 4.12], [8.86, 0.03, 6.22], [8.83, 1.54, 8.36], [10.1, 0.74, 10.33], [8.85, -0.05, 12.42], [10.1, 0.69, 14.45], [8.84, 1.42, 16.54], [8.84, -0.03, 18.6], [10.1, 0.71, 20.65], [8.84, 1.45, 22.71], [10.11, 3.66, 2.06], [11.37, 2.94, 4.12], [10.11, 2.18, 6.16], [10.14, 3.62, 8.14], [11.42, 2.83, 10.29], [10.06, 2.19, 12.34], [11.36, 2.87, 14.46], [10.1, 3.61, 16.53], [10.1, 2.16, 18.59], [11.37, 2.9, 20.65], [10.11, 3.64, 22.71], [10.12, -0.72, 2.06], [11.39, -1.44, 4.13], [10.13, -2.15, 6.17], [10.12, -0.69, 8.26], [11.39, -1.48, 10.32], [10.1, -2.23, 12.41], [11.36, -1.49, 14.47], [10.1, -0.76, 16.53], [10.1, -2.22, 18.59], [11.37, -1.48, 20.65], [10.11, -0.74, 22.71], [11.38, 1.47, 2.06], [12.64, 0.76, 4.12], [11.39, 0.02, 6.19], [11.37, 1.46, 8.24], [12.63, 0.67, 10.3], [11.35, -0.03, 12.38], [12.62, 0.68, 14.44], [11.36, 1.42, 16.52], [11.36, -0.02, 18.59], [12.63, 0.71, 20.65], [11.37, 1.45, 22.71], [13.91, 1.48, 2.06], [15.17, 0.76, 4.11], [13.9, 0.05, 6.17], [13.87, 1.53, 8.23], [15.05, 0.92, 10.29], [13.88, -0.09, 12.34], [15.13, 0.69, 14.48], [13.88, 1.42, 16.53], [13.9, -0.03, 18.59], [15.16, 0.71, 20.65], [13.9, 1.45, 22.71], [2.41, 0.55, 10.3]]}, "run_times": ["search for forms and paths on the learned potential PET-MAD, 14 runs (107 to 144 atoms): 1 to 3,282 s each on 8 vCPUs (AMD EPYC, AMD EPYC 9755, Intel Xeon).", "search for forms and paths on the learned potential PET-MAD, 2 runs (143 to 145 atoms): 448 to 10,503 s each on 16 vCPUs (AMD EPYC 9755).", "force constants on the learned potential PET-MAD, from which DFT's optimiser starts, 14 runs (143 to 144 atoms): 63 to 205 s each on 8 vCPUs (AMD EPYC 9755).", "r²SCAN relaxations of forms, paths and saddles in the DFT code, 15 runs (143 to 144 atoms): 16 to 87 s each on one H100.", "r²SCAN single point, with a search for lower electronic states, in the DFT code, 16 runs (107 to 144 atoms): 27 to 45 s each on one H100.", "PBEsol stresses of the perfect crystal, for its lattice, in the DFT code (1 atoms): 4 s on 16 vCPUs (AMD EPYC).", "PBEsol single point, with a search for lower electronic states, in the DFT code, 10 runs (107 to 144 atoms): 20 to 30 s each on one H100.", "RPBE stresses of the perfect crystal, for its lattice, in the DFT code (1 atoms): 5 s on 16 vCPUs (AMD EPYC).", "RPBE single point, with a search for lower electronic states, in the DFT code, 10 runs (107 to 144 atoms): 21 to 34 s each on one H100.", "r²SCAN single point, with a search for lower electronic states, in the DFT code, 2 runs (108 to 144 atoms): 371 to 880 s each on 16 vCPUs (AMD EPYC).", "PBEsol single point, with a search for lower electronic states, in the DFT code (144 atoms): 567 s on 16 vCPUs (AMD EPYC).", "RPBE single point, with a search for lower electronic states, in the DFT code (144 atoms): 441 s on 16 vCPUs (AMD EPYC).", "r²SCAN relaxations of forms, paths and saddles in the DFT code, 13 runs (107 to 108 atoms): 287 to 1,207 s each on 8 vCPUs (AMD EPYC 9755).", "PBEsol single point, with a search for lower electronic states, in the DFT code (108 atoms): 311 s on 8 vCPUs (AMD EPYC).", "RPBE single point, with a search for lower electronic states, in the DFT code (108 atoms): 339 s on 8 vCPUs (AMD EPYC)."]}